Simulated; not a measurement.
{"formula": "C20H10BF2N3S4", "space_group": "P-1", "property": "point defect", "of": {"defect": "F vacancy", "site": ["F", "2i", 0.403, 0.7764, 0.1278]}, "method": {"name": "HSE06 supercell at one k-point, with the atoms held where r²SCAN+rVV10 left them after a search in PBEsol, and corrected for its size", "program": "VASP 6.6.1, with our DFT code for the band gap and the permittivities, and pydefect 0.10.1 for the correction", "known_error": "Seven anion vacancies' levels were 0.5 eV from measured ones on average."}, "caution": "Some of these results are doubtful; see the notes after them.", "values": {"host_band_gap_eV": 2.39, "stable_charges": [1, 0], "transition_levels": [{"charges": "+1/0", "above_valence_band_eV": 0.57, "below_conduction_band_eV": 1.82}]}, "structure": {"cell": {"a": 7.409, "b": 11.928, "c": 11.904, "alpha": 64.96, "beta": 84.01, "gamma": 77.34}, "sites": [["C", "2i", 0.049, 0.4396, 0.2525], ["C", "2i", 0.0779, 0.3853, 0.1658], ["C", "2i", 0.1231, 0.293, 0.0117], ["C", "2i", 0.2055, 0.4762, 0.2662], ["C", "2i", 0.2123, 0.9823, 0.7259], ["C", "2i", 0.2243, 0.1115, 0.6675], ["C", "2i", 0.2325, 0.5267, 0.3531], ["C", "2i", 0.2409, 0.3395, 0.5668], ["C", "2i", 0.2458, 0.4682, 0.4829], ["C", "2i", 0.2586, 0.9805, 0.2328], ["C", "2i", 0.2553, 0.3805, 0.1131], ["C", "2i", 0.2627, 0.931, 0.8476], ["C", "2i", 0.2793, 0.6564, 0.4268], ["C", "2i", 0.2842, 0.0379, 0.3081], ["C", "2i", 0.2887, 0.7834, 0.4037], ["C", "2i", 0.2813, 0.328, 0.0245], ["C", "2i", 0.2809, 0.1565, 0.7462], ["C", "2i", 0.2877, 0.2857, 0.69], ["C", "2i", 0.3149, 0.9636, 0.4339], ["C", "2i", 0.3161, 0.835, 0.4837], ["H", "2i", 0.0777, 0.5492, 0.6955], ["H", "2i", 0.0991, 0.2519, 0.9507], ["H", "2i", 0.1664, 0.9295, 0.6833], ["H", "2i", 0.2341, 0.0318, 0.1343], ["H", "2i", 0.2686, 0.8353, 0.9155], ["H", "2i", 0.2817, 0.1383, 0.2683], ["H", "2i", 0.3286, 0.3388, 0.7342], ["H", "2i", 0.3384, 0.0067, 0.4935], ["H", "2i", 0.34, 0.7749, 0.5811], ["H", "2i", 0.4074, 0.3165, 0.9728], ["B", "2i", 0.2491, 0.7742, 0.205], ["N", "2i", 0.2558, 0.6471, 0.3195], ["N", "2i", 0.2621, 0.8568, 0.2806], ["N", "2i", 0.2751, 0.5518, 0.5272], ["S", "2i", 0.0567, 0.6759, 0.8946], ["S", "2i", 0.1838, 0.2305, 0.5207], ["S", "2i", 0.324, 0.0375, 0.8917], ["S", "2i", 0.3892, 0.4442, 0.1715], ["F", "2i", 0.0902, 0.8173, 0.1383], ["F", "2i", 0.403, 0.7764, 0.1278]], "relaxed_in": "r²SCAN+rVV10", "starting_structure": "a measured one from the Crystallography Open Database"}, "ground_state": {"method": "r²SCAN+rVV10", "program": "our DFT code", "energy_above_hull_meV_per_atom": 246, "magnetic_order": "none"}, "notes_on_the_results": {"notes": ["Charges from +3 to −1 were calculated, in a supercell of 160 atoms whose images lie 12.6 Å apart. There, at one mean-value k-point, away from Γ, VASP relaxed nine defect structures with PBEsol, and then, with r²SCAN+rVV10, the best at each charge that the defect held. A relaxation stops, often at its first step in the second functional, once it is predicted to gain under 4 meV more in the first or 8 meV in the second, and that gain is counted. One that runs out of steps may have up to 50 meV left. The size correction (after Kumagai and Oba) uses a static permittivity of 3.0 to 4.6 by axis. Of two sites it is on the one that is lowest at a charge of +1, by 0.00 eV in PBEsol. Its other charges were started only there, and on another site its levels may differ.", "VASP then ran HSE06 on two of the defect's structures and on the perfect cell, with the atoms held. Those are the states that were stable in r²SCAN or might become so, and the hybrid hasn't tested any other charge. The valence-band top is the perfect cell's highest level, moved by r²SCAN's step from its k-point to the true top, and the gap of 2.4 eV is HSE06's by our DFT code.", "As the Fermi level rises through the gap, the defect's charge goes from +1 to 0. (+1/0) lies 0.57 eV above the valence-band top and 1.82 eV below the conduction-band bottom. No negative state was found to be stable in the gap.", "Counting from the valence-band top, the study from r²SCAN+rVV10's energies, in the same gap, has (+1/0) at 0.59 eV. Not all of that study's levels are settled.", "At a charge of +1, its nearest B (at first 1.39 Å away) moves about 0.45 Å outwards. At a charge of 0, with one unpaired electron and 77% of the atoms' spin on five C, one B and one N, its nearest B (at first 1.39 Å away) moves about 0.35 Å outwards.", "The remaining notes are on the crystal's structure and ground state.", "In our tests on crystals of molecules, so narrow a gap in r²SCAN+rVV10 was typically 25 to 40% narrower than HSE06's, which may itself be too narrow."]}, "run_times": {"this_property": ["Our DFT code, r²SCAN single point, 2 runs (80 atoms): 18 s (45 k-points) and 25 s (12 k-points) on 16 vCPUs.", "Our DFT code, r²SCAN single point with band energies, 3 runs (80 atoms): from 16 s (24 k-points, bands at 4 k-points) to 48 s (12 k-points, bands at 45 k-points) on 16 vCPUs, summing to 1.7 min.", "Our DFT code, HSE06 single point with band energies (80 atoms, 8 k-points, bands at 2 k-points): 6.6 min on 32 vCPUs (Intel Xeon).", "Our DFT code, r²SCAN DFPT Γ-point phonons, permittivity and Born charges with their ground state (80 atoms, 24 k-points, further k-points of its own for the field's response): 16 min on 16 vCPUs (Intel Xeon).", "pydefect, finite-size charge corrections, 10 runs: 2 to 4 s each on 4 vCPUs, summing to 27 s.", "Its runs, timed or not, include those on the perfect crystal, and the semilocal search for the defect's structures."]}}